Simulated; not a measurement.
{"formula": "KLiThTe3", "space_group": "P2_1/m", "property": "relaxed structure and formation energy", "method": {"name": "r²SCAN+rVV10", "program": "our DFT code"}, "notes": ["A learned potential took the relaxation's first steps, and DFT finished it. No distortion of lower symmetry was looked for, except any that an order of spins or orbitals brings, so the crystal may be unstable against one.", "The values with spin–orbit coupling rest on a further run, with no atom moved. All the others leave it out. In our tests on ThN and ThTe, the coupling raised the formation energy by 0.01 eV per atom in our DFT code, but by 0.06 and 0.03 in VASP.", "The hull is built from a list of measured and predicted phases of these elements, in the same method. Most of those were relaxed by a learned potential and then loosely by DFT, which in a few left the potential's cell as it was.", "In our tests the cohesive energies of Th to Cm missed by up to 1 eV per atom.", "A label such as Te1 counts that element's sites, in the structure's order.", "The formation energy is relative to bcc K, bcc Li, fcc Th and trigonal Te.", "Our list of phases has no other structure of this formula, so none was compared.", "Thorium has no stable isotope, so this crystal is radioactive.", "The gap in r²SCAN+rVV10 is typically 20 to 30% too narrow, by our tests.", "With spin–orbit coupling a gap in r²SCAN+rVV10 is usually too narrow, so it needn't be nearer the real one than the gap without."], "values": {"formation_energy_eV_per_atom": -1.372, "energy_above_hull_meV_per_atom": 15, "cohesive_energy_eV_per_atom": 4.11, "band_gap_eV": 1.68, "gap_is_direct": false, "least_direct_gap_eV": 1.8, "density_g_per_cm3": 5.14, "volume_Å3_per_atom": 35.6, "magnetic_order": "none", "formation_energy_with_spin_orbit_eV_per_atom": -1.368, "band_gap_with_spin_orbit_eV": 1.58, "least_direct_gap_with_spin_orbit_eV": 1.59, "dimensions_of_bonding": 3, "is_polar": false, "nearest_neighbours_Å": {"Li–Te": 2.77, "Th–Te": 3.04, "K–Te": 3.59}, "neighbours": {"K": "7 Te (4 at 3.59, 1 at 3.67 and 2 at 3.69 Å)", "Li": "4 Te (2 at 2.77 and 2 at 2.79 Å) [LiTe₄ tetrahedron, angles 106 to 113°]", "Th": "6 Te at 3.04 to 3.22 Å [ThTe₆ octahedron, angles 85 to 94°]", "Te1": "1 Li at 2.79 Å, 2 Th at 3.12 Å and 3 K (1 at 3.67 and 2 at 3.69 Å)", "Te2": "3 Th (2 at 3.18 and 1 at 3.22 Å) and 2 K at 3.59 Å", "Te3": "3 Li (2 at 2.77 and 1 at 2.79 Å), 1 Th at 3.04 Å and 2 K at 3.59 Å"}, "shortest_distances_of_other_pairs_Å": {"Li–Li": 3.09, "Li–Th": 3.73, "K–Li": 3.86}, "lowest_mixture_of_other_formulas": [{"formula": "K2ThTe3", "space_group": "C2/m", "share_of_atoms": 0.5, "formation_energy_eV_per_atom": -1.471, "structure_is_by_analogy": true}, {"formula": "Li2Te", "space_group": "Fm-3m", "share_of_atoms": 0.25, "formation_energy_eV_per_atom": -1.178, "structure_is_from": "the Materials Project"}, {"formula": "ThTe2", "space_group": "Pnma", "share_of_atoms": 0.25, "formation_energy_eV_per_atom": -1.425, "structure_is_by_analogy": true}], "energy_above_that_mixture_meV_per_atom": 15}, "structure": {"cell": {"a": 9.561, "b": 4.576, "c": 10.078, "beta": 104.34}, "sites": [["K", "2e", 0.1966, 0.25, 0.2493], ["Li", "2e", 0.0809, 0.25, 0.5902], ["Th", "2e", 0.68, 0.25, 0.1617], ["Te", "2e", 0.1105, 0.25, 0.8731], ["Te", "2e", 0.5495, 0.25, 0.8352], ["Te", "2e", 0.7841, 0.25, 0.4722]], "relaxed_in": "r²SCAN+rVV10", "before_relaxation": {"source": "a calculated one from the Alexandria database", "space_group": "P2_1/m", "cell": {"a": 9.824, "b": 4.602, "c": 10.243, "beta": 105.63}, "sites": [["K", "2e", 0.1986, 0.25, 0.2504], ["Li", "2e", 0.081, 0.25, 0.5917], ["Th", "2e", 0.6798, 0.25, 0.1611], ["Te", "2e", 0.1166, 0.25, 0.8729], ["Te", "2e", 0.5441, 0.25, 0.837], ["Te", "2e", 0.7879, 0.25, 0.4697]]}}, "notes_on_the_results": {"notes": ["Through its 4 Te, Li shares edges with 2 Li and 2 Th, and corners with 2 Li (Li–Te–Li 111°) and 1 Th. Through its 6 Te, Th shares edges with 2 Li and 4 Th, and a corner with 1 Li. That count leaves out K.", "No moments survive from a start with parallel spins.", "The band gap is indirect, from a point near k = (0.34, 0.05, 0.23) to Γ. The least direct gap lies at Γ. Here k is in the reciprocal axes of the conventional cell."], "on_the_method": {"known_error": "On compounds with a large volume per atom in our tests, it missed measured formation enthalpies by 0.06 eV per atom and volumes by 1.7% on average. Its competing phases and elements may have used any of our builds. Put on one zero, their energies agreed within 0.13 meV per atom in nine of ten, but about one magnetic run in fifty ended in another state."}}, "run_times": {"relaxation_and_ground_state": ["The learned potential PET-MAD, first guess at the structure, which DFT may not use (12 atoms): 15 s on 4 vCPUs (AMD EPYC).", "Our DFT code, r²SCAN+rVV10 single point, 2 runs (12 atoms): 15 s (16 k-points) and 21 s (30 k-points, spin-polarised) on 4 vCPUs (Intel Xeon).", "Our DFT code, r²SCAN+rVV10 relaxation, 2 runs (12 atoms): 17 s (30 k-points, 7 steps) and 38 s (80 k-points, 2 steps) on 16 vCPUs (Intel Xeon).", "Our DFT code, r²SCAN+rVV10 single point with band energies, 3 runs (12 atoms, 30 k-points): from 10 s to 25 s (both of those: bands at 34 k-points) on 16 vCPUs (Intel Xeon), summing to 51 s.", "Our DFT code, r²SCAN+rVV10+SOC single point with band energies, 2 runs (12 atoms, 16 k-points): 10 s (with a search for the band edges over many further k-points) and 19 s (bands at 13 k-points) on 16 vCPUs.", "Together these used 39 vCPU-minutes."]}}